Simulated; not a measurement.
{"property": "capture of carriers at a defect's level", "host": "α-Al₂O₃", "formula": "Al2O3", "space_group": "R-3c", "defect": "Ga on a site of Al next to an interstitial O", "symbol": "Ga_Al–O_i", "level": "(+1/0)", "series": ["Capture at the levels of Ga_Al–O_i in α-Al₂O₃", "Capture at the (+1/0) level of Ga_Al in α-Al₂O₃, alone and with a neighbouring defect", "Capture at the (+1/0) level of O_i in α-Al₂O₃, alone and with a neighbouring defect"], "method": "Every value is calculated by DFT, and not measured, in our plane-wave PAW DFT code. Each is under its method's name: the screened hybrid HSE06; DD-r²SCAN, which is r²SCAN with a share of 1/ε∞ = 0.322 of unscreened exact exchange; the middle-range hybrid HISS; or plain r²SCAN, whose gap is too narrow. The cell has 190 sites, on r²SCAN's lattice, with one mean-value k-point and smooth cutoffs centred on 510 eV (HSE06 and HISS) and 540 eV (DD-r²SCAN and r²SCAN). Each charge's start came from a search of many sites, shapes and spins in r²SCAN and HSE06, on an earlier build. HSE06 relaxed those starts. To find two states that a downhill path joins, one charge's structure is then given the other charge and relaxed. Each method relaxed both states at those spins, and followed each along the line through the minima, with closed shells kept unpolarised. Lower electronic states were searched for at both minima's structures, and not at the other points. The points take a looser SCF tolerance than the default, which moved a test's energy by under 0.2 meV. Where the carrier leaves its orbital on the defect, the difference of the two curves is extended as a straight line. Levels have Kumagai and Oba's correction (Phys. Rev. B 89, 195205), and count from that method's own band edges. The ions beyond the cell are added, as a second vibration that a point charge displaces, to the relaxation energies, Huang–Rhys factors, light, barriers and cross-sections. Cross-sections follow Alkauskas, Yan and Van de Walle (Phys. Rev. B 90, 075202), on each method's anharmonic curves. All take HSE06's electron–phonon coupling with the bands within 26 meV of the edge, uncorrected for the cell's charge, and a point charge's Sommerfeld factor at HSE06's harmonic mean mass. That analysis is by our own code. There is no spin–orbit coupling, dispersion term, vibrational entropy or narrowing of the gap by vibrations.", "lab_check": {"result": "This kind missed most of the marks that were set before it was compared with measurements. Only its levels passed. The figures are HSE06's, mostly for Si, Ge and GaN, and no gate oxide or silicon nitride was checked.", "levels": "Passed in HSE06 and DD-r²SCAN, and missed in the other two. 55 of 57 were found, and missed by 0.13 eV on average (10% of the gap), and by up to 0.67. DD-r²SCAN's missed by 0.13, HISS's by 0.18 and r²SCAN's by 0.28. Differences within a host missed by 0.14 eV, which is 90% of their mean size, though those over 0.2 eV had the right sign in 93% of pairs. The only three in oxides (Ga₂O₃ and ZnO) were all about 0.4 eV too shallow (34 to 71% of their depth). HSE06's gaps of GaN and AlN are 8% too narrow, and the other hybrids' 5 to 16% too wide. Oxides' gaps may be further off.", "relaxation_energies": "Missed. 20 were too large by 0.17 eV on average (53% of the measured mean), as an offset and not a factor, and the other hybrids' were larger still. In GaN about 0.07 eV of that comes from how the measured ones are defined. Changes within a host were good to 28%, and those over 0.1 eV had the right sign in 96% of pairs. Ten phonon energies were 37% too low, largely as they leave out the ions beyond the cell.", "light": "Missed. All 16 energies were too low, by 0.45 eV on average (17%; DD-r²SCAN's missed by 12% and HISS's by 11%) and by up to 1.3 in ZnO, though changes over 0.2 eV within a host all had the right sign. Ten widths in GaN were within 11% on average, but their order was unreliable.", "cross_sections": "Missed badly. 30 of 44 got a value. The 16 that release under three times their relaxation energy were off by a median factor of 10, and by up to 10⁵. The other 14 were off by a median factor of about 6,000, and by up to 10¹⁰ or more, nearly all too low, as were all 7 at attractive centres.", "barriers": "Missed. The cross-sections' own had a value for only 11, which missed by 0.02 eV on average, or as much as their size. Of the 16 classical barriers on the curves, 8 were under 0.1 eV, and the rest were 0.12 to 2.3 eV. So a high barrier or a small cross-section here doesn't show that the real capture is slow."}, "known_error": "A random sample, of 69 levels of 25 defects, was repeated in HSE06 in a cell about twice as large, at one k-point. In gaps over 2 eV the levels moved by 0.3% of the gap on average, the relaxation energies by 1.5% of their mean and the barriers by 5% of theirs. In narrower gaps those were 1.3%, 7% and 27%, the last mostly in a few cases. Cross-sections typically moved under twofold, but at worst by over 10⁵ (in Ge). By the later, fuller set of those repeats, about one in nine distances between the minima, and one in seven Huang–Rhys factors, moved by 10% or more. Searching 26 crossings in all coordinates changed their barriers by about 20% of their mean, and lowered 5 by over 0.1 eV. In a small cell, VASP's HSE06 repeated 172 sums of the two relaxation energies to 0.3% of their mean in the wider gaps, and to 0.5% in the narrower. In one more it ended in another electronic state, and was 55% higher. A barrier that rests on an extended curve is rough. Searching 61 defects again, with three times the random moves, found a lower state at 7 of their 183 stable charges (4%).", "definitions": "Q is the mass-weighted distance along the straight line from the higher charge's minimum (x = 0) to the lower's (x = 1). A charge's relaxation energy is its energy at the other's structure above its own minimum. Its phonon energy is from the cell's curvature along Q about that minimum, and its Huang–Rhys factor counts the phonons in its relaxation. A barrier on the curves is the least classical energy at which the two states meet, with the carrier at its band's edge. Tunnelling or a crossing off the line can make a real activation energy far lower, and a repulsive centre's field adds to it. Marcus's is (released − λ)²/4λ, for the mean relaxation energy λ, where the two are within twofold. A capture is inverted if it releases more than the final charge's relaxation energy. Light's energies are vertical ones, between the level and that band's edge. They're given where they lie in the gap and both charges keep the carrier on the defect, and don't show that it glows. A width is at half height, for a Gaussian. It takes one vibration along the line for all those in the cell, and so is narrower than they would give wherever soft and stiff ones both take part. A cross-section is for direct capture by many phonons alone, into one final structure, and is the coefficient over √(3kT/m), with the density-of-states mass. It leaves out capture through excited or hydrogen-like states, other vibrations, Auger capture and light, so a real one can be far larger. The carrier is taken to be in its band, though many oxides trap holes by themselves. A host's atom between the sites, with an empty site beside it, has sometimes just swung aside by about 1 Å, with its bonds whole. A small v is a vacancy.", "notes_with_values_in_HSE06_unless_they_name_another_method": ["Some of these results are doubtful; see the notes after them."], "band_gap_eV": {"HSE06": 8.11, "DD-r²SCAN": 10.15, "HISS": 9.45, "r²SCAN": 7.15}, "level_above_valence_band_eV": {"HSE06": 1.35, "DD-r²SCAN": 2.33, "HISS": 1.85, "r²SCAN": 0.65}, "distance_between_the_minima_u½Å": {"HSE06": 3.02, "DD-r²SCAN": 3.16, "HISS": 2.99, "r²SCAN": 3.2}, "longest_move_of_an_atom_Å": {"HSE06": 0.36, "DD-r²SCAN": 0.37, "HISS": 0.35, "r²SCAN": 0.41}, "part_of_each_relaxation_energy_from_ions_beyond_the_cell_eV": 0.39, "states": [{"charge": 1, "net_spin_μB": 1, "structure_in_HSE06": "One Ga lies on a 6-fold site of Al, with 6 O at 1.81 to 2.31 Å. One O lies 0.92 Å from a 4-fold site of O, with 1 O at 1.31 Å and 1 Al at 1.77 Å. Those two atoms are 2.49 Å apart. Of the host's other atoms, these have drawn apart: Al–O from 1.86 to 2.50 Å.", "relaxation_is_a_rough_one_from_an_extended_curve_in": "r²SCAN", "relaxation_energy_eV": {"HSE06": 1.48, "DD-r²SCAN": 1.77, "HISS": 1.77, "r²SCAN": 1.15}, "phonon_energy_meV": {"HSE06": 34, "DD-r²SCAN": 36, "HISS": 36, "r²SCAN": 32}, "Huang_Rhys_factor": {"HSE06": 35.0, "DD-r²SCAN": 42.0, "HISS": 42.0, "r²SCAN": 27.0}}, {"charge": 0, "net_spin_μB": 0, "structure_in_HSE06": "One Ga lies on a 6-fold site of Al, with 6 O at 1.86 to 2.11 Å. One O lies 0.73 Å from a 4-fold site of O, with 1 O at 1.43 Å and 2 Al at 1.84 to 1.91 Å. Those two atoms are 2.54 Å apart.", "relaxation_energy_eV": {"HSE06": 1.83, "DD-r²SCAN": 1.94, "HISS": 1.95, "r²SCAN": 1.68}, "phonon_energy_meV": {"HSE06": 49, "DD-r²SCAN": 50, "HISS": 50, "r²SCAN": 48}, "Huang_Rhys_factor": {"HSE06": 33.0, "DD-r²SCAN": 35.0, "HISS": 34.0, "r²SCAN": 31.0}}], "electron_capture": {"reaction": "Ga_Al–O_i(+1) + e⁻ → Ga_Al–O_i(0)", "centre": "attractive", "energy_released_eV": {"HSE06": 6.76, "DD-r²SCAN": 7.82, "HISS": 7.59, "r²SCAN": 6.5}, "barrier_on_the_curves_eV": {"HSE06": "over 2.5", "DD-r²SCAN": "over 2.5", "HISS": "over 2.5", "r²SCAN": "over 2.5"}, "Marcus's_barrier_eV": {"HSE06": "over 2.5", "DD-r²SCAN": "over 2.5", "HISS": "over 2.5", "r²SCAN": "over 2.5"}, "emitted_light_eV": {"HSE06": 4.93, "DD-r²SCAN": 5.88, "HISS": 5.64, "r²SCAN": 4.82}, "its_width_at_0_K_eV": {"HSE06": 0.61, "DD-r²SCAN": 0.61, "HISS": 0.64, "r²SCAN": 0.57}, "absorbed_light_that_frees_the_carrier_eV": {"DD-r²SCAN": 9.59, "HISS": 9.37}, "doubts_on_the_cross_section": "In HSE06 the capture releases over three times its relaxation energy, where one vibration gives far too little, and other routes usually take over. An attractive centre often captures much faster through its hydrogen-like states.", "direct_multiphonon_cross_section_at_300_K_cm²": {"HSE06": "under 1e-24", "DD-r²SCAN": "under 1e-24", "HISS": "under 1e-24", "r²SCAN": "under 1e-24"}, "in_HSE06": {"coupling_eV_per_u½Å": 0.23, "coupling_taken_at": "Ga_Al–O_i(+1)", "Sommerfeld_factor_at_300_K": 10.0}}, "hole_capture": {"reaction": "Ga_Al–O_i(0) + h⁺ → Ga_Al–O_i(+1)", "centre": "neutral", "energy_released_eV": {"HSE06": 1.35, "DD-r²SCAN": 2.33, "HISS": 1.85, "r²SCAN": 0.65}, "barrier_rests_on_an_extended_curve_in": "HSE06, DD-r²SCAN and r²SCAN", "barrier_on_the_curves_eV": {"HSE06": 0.01, "DD-r²SCAN": 0.08, "HISS": 0.0, "r²SCAN": 0.08}, "Marcus's_barrier_eV": {"HSE06": 0.01, "DD-r²SCAN": 0.03, "HISS": 0.0, "r²SCAN": 0.1}, "emitted_light_eV": {"DD-r²SCAN": 0.56, "HISS": 0.08}, "absorbed_light_that_frees_the_carrier_eV": {"HSE06": 3.19, "DD-r²SCAN": 4.27, "HISS": 3.8, "r²SCAN": 2.33}, "direct_multiphonon_cross_section_at_300_K_cm²": {"HSE06": 6.2e-15, "DD-r²SCAN": 1.7e-15, "HISS": 7.1e-15, "r²SCAN": 1.1e-15}, "its_range_among_the_hybrids_in_decades": 0.6, "in_HSE06": {"coupling_eV_per_u½Å": 0.018, "coupling_taken_at": "Ga_Al–O_i(+1)", "Sommerfeld_factor_at_300_K": 1.0, "coefficient_at_300_K_cm³_per_s": 4.9e-08, "cross_section_cm²": {"150 K": 9.3e-15, "450 K": 4.6e-15}, "its_activation_energy_near_300_K_eV": -0.02}}, "agreement_between_methods": {"the_level_lies": {"in the gap's lower half": "HSE06, DD-r²SCAN, HISS and r²SCAN"}, "the_lower_barrier_on_the_curves_is": {"the hole's": "HSE06, DD-r²SCAN, HISS and r²SCAN"}, "the_electron's_capture_is": {"inverted": "HSE06, DD-r²SCAN, HISS and r²SCAN"}, "the_hole's_capture_is": {"not inverted": "HSE06 and r²SCAN", "inverted": "DD-r²SCAN and HISS"}, "range_of_λ_among_the_hybrids_as_percent_of_its_mean": 11}, "atoms_in_HSE06": {"orbital_that_takes_the_carrier": "By Löwdin's projections at x = 0.5 and one k-point, which can make like atoms differ, it has 43% on O1 (mostly p), 31% on O2 (mostly p) and 8% on O8 (mostly p), and 0% on the half of the atoms that is furthest from the defect.", "bonds_and_near_distances_that_change_most_Å_from_+1_to_0": ["Ga1–O1 2.491 → 2.034", "O2–Ga1 2.306 → 2.536", "Al1–O2 2.501 → 2.329", "Al2–O1 2.414 → 2.271", "O2–Al3 2.037 → 1.915", "O2–O1 1.308 → 1.426"], "columns": "atom | place at x = 0, in Å from the defect's middle | move to x = 1, in Å | moments at x = 0 and 1, in μB | Bader charges likewise", "nearest_atoms": ["Ga1 | 1.04 -0.37 0.58 | -0.07 0.08 -0.06 | 0.00 0.00 | 2.03 2.04", "O1 | -1.04 0.37 -0.58 | 0.33 -0.13 0.07 | 0.49 0.00 | -0.42 -0.85", "O2 | -0.55 -0.75 -1.05 | -0.07 -0.15 -0.31 | 0.28 0.00 | -0.66 -0.91", "Al1 | -1.59 1.33 -1.96 | 0.07 -0.13 0.16 | 0.01 0.00 | 2.58 2.59", "O3 | 2.71 -0.44 1.29 | -0.05 0.01 -0.01 | 0.00 0.00 | -1.60 -1.61", "O4 | -0.04 -1.76 1.28 | -0.01 0.02 -0.05 | 0.00 0.00 | -1.60 -1.61", "O5 | 0.18 1.18 1.27 | 0.02 0.08 0.08 | 0.03 0.00 | -1.58 -1.61", "O6 | 1.68 -1.60 -0.94 | 0.01 0.00 -0.01 | 0.03 0.00 | -1.62 -1.65", "O7 | 1.58 0.91 -0.95 | 0.07 0.04 0.00 | 0.00 0.00 | -1.64 -1.64", "O8 | -3.18 1.00 -0.99 | 0.02 -0.04 0.04 | 0.10 0.00 | -1.64 -1.72", "O9 | -0.74 2.66 -0.98 | 0.01 -0.02 0.04 | 0.01 0.00 | -1.71 -1.72", "O10 | -2.23 -0.51 1.30 | -0.01 0.04 0.00 | 0.00 0.00 | -1.71 -1.72", "Al2 | -1.55 -1.91 0.05 | 0.04 0.07 -0.10 | 0.01 0.00 | 2.59 2.59", "Al3 | 0.98 -0.33 -2.33 | -0.02 -0.04 0.02 | 0.01 0.00 | 2.59 2.59", "O11 | -2.19 -0.15 -3.10 | -0.03 -0.02 -0.03 | 0.00 0.00 | -1.72 -1.72"]}, "curves_in_HSE06": {"columns": "x | Q in u½Å | the cell's energy in eV above its own minimum, of Ga_Al–O_i(+1) | of Ga_Al–O_i(0). Brackets mark a point that the curve leaves out, as one charge's electrons are changing their state there or before it, and a dash one that wasn't obtained.", "points": ["-1.15 | -3.47 | 2.616 | 5.396", "-0.89 | -2.68 | 1.429 | 3.982", "-0.63 | -1.89 | 0.643 | 2.949", "-0.35 | -1.05 | 0.177 | 2.168", "0.00 | 0.00 | 0.000 | 1.438", "0.25 | 0.76 | 0.074 | 0.961", "0.50 | 1.51 | 0.284 | 0.506", "0.75 | 2.27 | 0.625 | 0.147", "1.00 | 3.02 | (1.085) | 0.000", "1.25 | 3.79 | (1.609) | 0.189", "1.44 | 4.36 | – | 0.623", "1.65 | 4.98 | – | 1.423", "1.85 | 5.59 | – | 2.629"]}, "host_crystal": {"primitive_cell_Å": ["-4.7596 0.0000 0.0000", "2.3798 -4.1219 0.0000", "-2.3798 1.3740 4.3321"], "supercell_matrix": [[-2, -3, -1], [0, 2, -1], [3, 0, -1]], "nearest_image_Å": 12.7, "means_over_directions_in_r²SCAN": {"optical_permittivity": 3.1, "static_permittivity": 10.1, "mean_longitudinal_optical_phonon_meV": 108}, "masses_of_one_band_and_valley_in_HSE06": {"electron": {"density_of_states": 0.38, "harmonic_mean": 0.38}, "hole": {"density_of_states": 2.1, "harmonic_mean": 0.9}}}, "notes_on_the_results": {"notes_with_values_in_HSE06_unless_they_name_another_method": ["This Ga_Al–O_i(0) lies 0.05 eV above the lowest that was found at that charge, which is no longer the defect as it's named. The level between the two charges' lowest states is at 1.31 eV from the valence band's edge.", "In HSE06 the curves leave out one or more points at or between the minima, from where the energy or slope breaks from their trend, so barriers beyond that are less sure."]}, "run_times": ["HSE06 relaxation and search for lower electronic states in our DFT code, 3 runs (191 atoms): 19 to 25 s each on one H100.", "HSE06 in our DFT code: both charges' relaxations, the points of both curves, and the searches for lower electronic states (191 atoms): 135 s on one H100.", "HSE06 relaxation of the perfect supercell, and band edges in the primitive cell, in our DFT code (190 atoms): 22 s on one H200.", "HSE06 electron–phonon couplings with the band edges in our DFT code (191 atoms): 105 s on one H100.", "DD-r²SCAN in our DFT code: both charges' relaxations, the points of both curves, and the searches for lower electronic states (191 atoms): 250 s on one H100.", "DD-r²SCAN relaxation of the perfect supercell, and band edges in the primitive cell, in our DFT code (190 atoms): 14 s on one H200.", "HISS in our DFT code: both charges' relaxations, the points of both curves, and the searches for lower electronic states (191 atoms): 207 s on one H100.", "HISS relaxation of the perfect supercell, and band edges in the primitive cell, in our DFT code (190 atoms): 28 s on one H200.", "r²SCAN in our DFT code: both charges' relaxations, the points of both curves, and the searches for lower electronic states (191 atoms): 521 s on 32 vCPUs (Intel Xeon 6975P-C).", "r²SCAN relaxation of the perfect supercell, and band edges in the primitive cell, in our DFT code (190 atoms): 12 s on 32 vCPUs (AMD EPYC)."]}